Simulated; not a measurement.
{"subject": "Diffusion of one Ta adatom at a B step (with a triangular microfacet) of Ti(0001)", "series": ["Adatoms at a B step (with a triangular microfacet) of Ti(0001), in which the adatom changes", "Ta adatoms at a B step (with a triangular microfacet) of metals' close-packed faces, in which the substrate's metal changes"], "substrate": "The cell has Ti₁₀₈ and one adatom, in 8.70 × 20.62 Å at 90°, and is 25.3 Å high. It was cut from the hcp crystal (a = 2.901 Å in PBEsol, and r²SCAN+rVV10's c/a of 1.580), with close-packed rows along x, and its lowest 54 atoms are held. The slab is the vicinal (1 0 -1 8) face, whose straight steps have no kinks and lie only four or five rows apart. In PBEsol the slab's moments of over 0.3 μB are of both signs. The clean slab was relaxed in each semilocal method, also from one random shake, which found nothing lower by over 0.02 eV. No other reconstruction was tried, whatever the real face does.", "method": {"PBEsol": "Plane-wave PAW in the DFT code, with a cutoff of 420 eV (the middle of a smooth one), 4 × 2 k-points shifted off Γ, Gaussian smearing of 0.15 eV extrapolated to zero, and a dipole correction. Spin is collinear, with a free moment. Each site and saddle is converged to 0.03 eV/Å on DFT's own forces, and each saddle's DFT curvature along its path is negative or nearly zero, unless a doubt says otherwise. Forces had an SCF tolerance of 1e-6 eV an atom, which is looser than the default. Each energy had the default, and the program's search for lower electronic states. In a magnetic slab that search keeps the order of the slab's moments.", "r²SCAN+rVV10": "Converged in the same way at its own lattice constant (+0.9%), with a cutoff of 450 eV. Its points began at PBEsol's, and it had no search of its own for other sites or paths.", "RPBE": "Converged in the same way at its own lattice constant (+2.3%), with a cutoff of 420 eV. Its points began at PBEsol's, and it had no search of its own for other sites or paths.", "search": "The learned potential PET-MAD-S v1.6.0, corrected to this case's 57 PBEsol points, proposed the structures. From 21 unlike places it found 6 sites and traced 6 paths between sites, and 2 exchanges with one surface atom, of which DFT followed the lowest if it came within about 0.6 eV of the hops. Every energy here is DFT's, but which sites a saddle joins, and the stability of each point in other directions, rest on that corrected potential.", "left_out": "The energies have no zero-point or thermal part, and no spin–orbit coupling. The cell is neutral, and the surface has no defects but those named."}, "known_errors": ["Against 5 measured barriers along steps, r²SCAN+rVV10's median error is 35% (0.27 eV), and against 10 measured Ehrlich–Schwoebel barriers it is 0.15 eV (120% of their mean size), with 0.68 eV the worst. PBEsol's are 39% and 136%, and RPBE's 30% and 98%. Always guessing the median measured value would err by 18% and 0.05 eV (44%), so both miss our marks. It was noticed afterwards that one measured descent probably counts from a trap at the step's brink. Counted so, r²SCAN+rVV10's median error falls to 0.10 eV (85%), which still misses. Real steps have kinks, at which descent can be easier. On flat faces, mostly of metals, r²SCAN+rVV10's barriers have a median error of 26% against 87 measurements, which misses our mark of 20%.", "Against 26 measured adsorption energies of metal atoms, nearly all on metals, r²SCAN+rVV10's median error is 26% (0.53 eV; always guessing the measured median gives 15%), and it binds too strongly in 21. That misses our mark of 10%.", "A harder search from other starts, begun on another potential, was made for 7 random cases of this sort (1 slower one had not ended, and may do worse). It changed none of 27 barriers by over 0.03 eV, and 1 more had a value in only one of the searches. Rearranged structures are only met by chance, and it met one over 0.1 eV below the usual search's lowest in none of those cases.", "In 4 random cases at steps, one more layer with a finer k-mesh and more vacuum changed barriers by a mean of 0.02 eV (4% of their mean size) and at most 0.05 eV, and adsorption energies by a mean of 0.01 eV (1% or less of their mean size) and at most 0.01 eV. It changed one case's Ehrlich–Schwoebel barriers by more, from +0.09 to -0.06 eV by a hop, and from -0.07 to -0.16 by exchange. Wider terraces weren't tried. "], "meanings": "An adsorption energy is from the clean slab and the free atom, and is negative where the atom binds. The terrace's hop runs along the step, between the first and second rows behind the edge's own. A barrier for descending counts from the lowest site at the brink, or from the terrace's if the brink has none. An Ehrlich–Schwoebel barrier is the descent's saddle less that of the terrace's hop. In an exchange the adatom takes the place of an atom of the edge, and pushes it out to the step's foot. Exchange on the terrace and along the foot isn't covered, though on some (100) faces it is the terrace's easier move.", "doubts": ["Some of these results are doubtful; see the notes after them."], "energies_eV": {"barrier for hopping on the terrace": {"PBEsol": 0.047, "RPBE": 0.063}, "barrier for hopping along the step's foot": {"PBEsol": 0.423, "r²SCAN+rVV10": 0.434, "RPBE": 0.326}, "barrier for descending by a hop": {"PBEsol": 1.384, "r²SCAN+rVV10": 1.53, "RPBE": 1.58}, "Ehrlich–Schwoebel barrier, by a hop": {"PBEsol": 1.307, "r²SCAN+rVV10": 1.368, "RPBE": 1.456}, "barrier for descending by exchange": {"PBEsol": 0.143, "r²SCAN+rVV10": 0.212, "RPBE": 0.162}, "Ehrlich–Schwoebel barrier, by exchange": {"PBEsol": 0.065, "r²SCAN+rVV10": 0.051, "RPBE": 0.039}, "energy at the step's foot, from the terrace": {"PBEsol": -1.407, "RPBE": -1.219}, "adsorption energy at the step's foot": {"PBEsol": -8.163, "r²SCAN+rVV10": -7.227, "RPBE": -6.654}, "adsorption energy in the rearranged structure": {"PBEsol": -8.48}}, "not_found": ["r²SCAN+rVV10 lacks a value where a run crashed, or ran out of time or memory."], "agreement_between_methods": ["The barrier for hopping along the step's foot spans 0.108 eV among these 3 methods, or 27% of their mean size.", "The adsorption energy at the step's foot spans 1.509 eV among these 3 methods, or 21% of their mean size.", "Of descent by a hop and descent by exchange, descent by exchange is lower in PBEsol, r²SCAN+rVV10 and RPBE.", "They agree on the sign of each energy that more than one of them gives."], "rates_per_second": {"about": "At 25, 100, 250 and 400 °C, for crossing one copy of that saddle from the site that its barrier counts from, by transition-state theory with no tunnelling or recrossing. Every method takes PBEsol's prefactors, which treat the adatom alone, on a held slab, as a quantum harmonic oscillator. The prefactors haven't been checked against measurements, and an error of 0.1 eV in a barrier changes a rate 49-fold at 25 °C and 5.6-fold at 400 °C.", "hopping on the terrace": {"prefactor": "1.3e12, 1.3e12, 1.3e12, 1.3e12 (from vibrations of 1.3, 1.8 and 4.1 THz at the site, and 1.8 and 4.1 THz across the saddle)", "note": "The barrier is under 3 kT from 25 °C in PBEsol and RPBE. The motion is then no longer by separate hops, and the rate is only a scale.", "PBEsol": "2.1e11, 3.0e11, 4.6e11, 5.8e11", "RPBE": "1.1e11, 1.8e11, 3.2e11, 4.4e11", "fastest_over_slowest": "1.9, 1.6, 1.4, 1.3"}, "hopping along the step's foot": {"prefactor": "1.3e12, 1.3e12, 1.3e12, 1.3e12 (assumed to be that for hopping on the terrace, so these rates may be tenfold off or more)", "PBEsol": "9.2e4, 2.5e6, 1.1e8, 8.8e8", "r²SCAN+rVV10": "6.0e4, 1.8e6, 8.6e7, 7.3e8", "RPBE": "4.0e6, 5.1e7, 9.4e8, 4.7e9", "fastest_over_slowest": "67, 29, 11, 6.4"}, "descending by a hop": {"prefactor": "1.0e12, 1.0e12, 1.0e12, 1.0e12 (from vibrations of 1.4, 2.1 and 4.0 THz at the site, and 3.4 and 3.5 THz across the saddle)", "PBEsol": "4.1e-12, 2.1e-7, 4.8e-2, 4.5e1", "r²SCAN+rVV10": "1.4e-14, 2.2e-9, 1.9e-3, 3.6e0", "RPBE": "2.0e-15, 4.7e-10, 6.2e-4, 1.5e0", "fastest_over_slowest": "2.1e3, 4.4e2, 77, 29"}, "descending by exchange": {"prefactor": "1.3e12, 1.3e12, 1.3e12, 1.3e12 (assumed to be that for hopping on the terrace, so these rates may be tenfold off or more)", "note": "The barrier is under 3 kT from 400 °C in PBEsol and RPBE. The motion is then no longer by separate hops, and the rate is only a scale.", "PBEsol": "5.0e9, 1.5e10, 5.4e10, 1.1e11", "r²SCAN+rVV10": "3.4e8, 1.8e9, 1.2e10, 3.4e10", "RPBE": "2.4e9, 8.4e9, 3.6e10, 8.0e10", "fastest_over_slowest": "15, 8.5, 4.6, 3.3"}}, "sites_and_saddles_in_PBEsol": {"terrace site": {"nearest_neighbours_A": "1 Ti at 2.36, 2 Ti at 2.71", "distance_beyond_the_edge's_row_A": -4.12, "height_over_the_edge's_row_A": 1.89, "most_displaced_atom_of_the_slab": "Ti, by 0.38 Å", "adatom's_Hirshfeld_moment_muB_along_the_top_layer's": -0.45, "change_in_the_work_function_eV": -0.15, "atoms_around_the_adatom_A": "Ta 0.00 0.00 0.00; Ti 0.00 -0.63 -2.27; Ti 1.37 1.86 -1.41; Ti -1.38 1.86 -1.40; Ti 2.67 -0.56 -1.73; Ti -2.68 -0.56 -1.73"}, "saddle on the terrace": {"energy_over_the_terrace_site_eV": 0.047, "nearest_neighbours_A": "1 Ti at 2.35, 2 Ti at 2.72", "distance_beyond_the_edge's_row_A": -3.33, "height_over_the_edge's_row_A": 1.87, "most_displaced_atom_of_the_slab": "Ti, by 0.44 Å", "adatom's_Hirshfeld_moment_muB_along_the_top_layer's": -0.63, "change_in_the_work_function_eV": -0.17, "adatom's_rough_share_of_the_motion_along_the_path": 0.71, "atoms_around_the_adatom_A": "Ta 0.00 0.00 0.00; Ti 0.00 1.37 -1.91; Ti 1.33 -1.28 -2.00; Ti -1.33 -1.29 -2.00; Ti -2.75 1.07 -1.34; Ti 2.75 1.07 -1.34; Ti -1.54 3.56 -1.06; Ti 1.54 3.56 -1.06; Ti 0.00 -0.20 -4.16"}, "site at the brink": {"energy_over_the_terrace_site_eV": -0.031, "nearest_neighbours_A": "1 Ti at 2.33, 2 Ti at 2.69", "distance_beyond_the_edge's_row_A": -1.62, "height_over_the_edge's_row_A": 1.82, "most_displaced_atom_of_the_slab": "Ti, by 0.46 Å", "adatom's_Hirshfeld_moment_muB_along_the_top_layer's": 0.46, "change_in_the_work_function_eV": -0.11, "atoms_around_the_adatom_A": "Ta 0.00 0.00 0.00; Ti -0.01 -0.62 -2.25; Ti 1.31 1.91 -1.36; Ti -1.33 1.91 -1.36; Ti 2.69 -0.40 -1.66; Ti -2.72 -0.40 -1.66; Ti 1.42 -3.11 -2.32; Ti -1.45 -3.11 -2.32"}, "saddle of the descent by a hop": {"energy_over_the_terrace_site_eV": 1.353, "nearest_neighbours_A": "2 Ti at 2.35, 2 Ti at 2.74", "distance_beyond_the_edge's_row_A": 0.42, "height_over_the_edge's_row_A": 0.91, "most_displaced_atom_of_the_slab": "Ti, by 0.66 Å", "adatom's_Hirshfeld_moment_muB_along_the_top_layer's": 0.03, "change_in_the_work_function_eV": 0.01, "adatom's_rough_share_of_the_motion_along_the_path": 0.61, "atoms_around_the_adatom_A": "Ta 0.00 0.00 0.00; Ti 2.07 -0.02 -1.13; Ti -2.07 -0.02 -1.13; Ti 0.00 0.73 -2.64; Ti 0.00 -2.37 -1.37; Ti 1.47 -1.60 -3.43; Ti -1.47 -1.60 -3.43; Ti 1.47 3.13 -2.25; Ti -1.47 3.13 -2.25"}, "saddle of the descent by exchange": {"energy_over_the_terrace_site_eV": 0.112, "nearest_neighbours_A": "1 Ti at 2.45, 1 Ti at 2.51, 1 Ti at 2.70, 1 Ti at 2.84", "distance_beyond_the_edge's_row_A": -1.19, "height_over_the_edge's_row_A": 1.68, "most_displaced_atom_of_the_slab": "Ti, by 0.40 Å", "adatom's_Hirshfeld_moment_muB_along_the_top_layer's": 0.37, "change_in_the_work_function_eV": -0.09, "adatom's_rough_share_of_the_motion_along_the_path": 0.43, "atoms_around_the_adatom_A": "Ta 0.00 0.00 0.00; Ti -0.53 1.91 -1.44; Ti 1.02 -1.08 -2.02; Ti -1.83 -0.94 -1.75; Ti 2.12 1.37 -1.30; Ti -3.28 1.45 -1.27; Ti -0.41 0.29 -3.78"}, "site at the step's foot": {"energy_over_the_terrace_site_eV": -1.407, "nearest_neighbours_A": "1 Ti at 2.47, 1 Ti at 2.53, 1 Ti at 2.63, 1 Ti at 2.90, 1 Ti at 2.96", "distance_beyond_the_edge's_row_A": 2.15, "height_over_the_edge's_row_A": -0.22, "most_displaced_atom_of_the_slab": "Ti, by 0.41 Å", "adatom's_Hirshfeld_moment_muB_along_the_top_layer's": 0.0, "change_in_the_work_function_eV": -0.01, "atoms_around_the_adatom_A": "Ta 0.00 0.00 0.00; Ti -0.54 1.56 -1.83; Ti -0.46 -2.49 -0.08; Ti 0.92 -1.04 -2.24; Ti -1.85 -0.99 -2.00; Ti 2.26 1.21 -1.47; Ti 2.26 -1.97 -0.20; Ti -3.40 1.27 -1.46; Ti -3.45 -2.16 -0.23; Ti 0.92 3.89 -0.93"}, "saddle along the step's foot": {"energy_over_the_terrace_site_eV": -0.984, "nearest_neighbours_A": "2 Ti at 2.60, 1 Ti at 2.66, 2 Ti at 2.68", "distance_beyond_the_edge's_row_A": 2.32, "height_over_the_edge's_row_A": -0.09, "most_displaced_atom_of_the_slab": "Ti, by 0.14 Å", "adatom's_Hirshfeld_moment_muB_along_the_top_layer's": 0.01, "change_in_the_work_function_eV": 0.02, "adatom's_rough_share_of_the_motion_along_the_path": 0.45, "atoms_around_the_adatom_A": "Ta 0.00 0.00 0.00; Ti -1.45 1.18 -1.80; Ti 1.46 1.18 -1.80; Ti 0.00 -1.17 -2.39; Ti -1.42 -2.24 -0.38; Ti 1.42 -2.24 -0.38; Ti 0.00 3.69 -1.13; Ti -2.98 -1.24 -2.34; Ti 2.98 -1.24 -2.34"}, "rearranged structure": {"energy_over_the_terrace_site_eV": -1.724, "nearest_neighbours_A": "1 Ti at 2.54, 1 Ti at 2.68, 3 Ti at 2.75, 1 Ti at 2.76, 1 Ti at 2.87, 1 Ti at 2.88", "distance_beyond_the_edge's_row_A": -0.32, "height_over_the_edge's_row_A": 0.05, "most_displaced_atom_of_the_slab": "Ti, by 2.22 Å, with its neighbours 1 Ti at 2.44, 1 Ta at 2.54, 2 Ti at 2.80 Å", "adatom's_Hirshfeld_moment_muB_along_the_top_layer's": 0.0, "change_in_the_work_function_eV": 0.0, "atoms_around_the_adatom_A": "Ta 0.00 0.00 0.00; Ti 0.00 2.52 0.36; Ti -0.01 -1.13 -2.43; Ti -1.41 1.49 -1.83; Ti 1.41 1.49 -1.83; Ti 1.49 -2.28 -0.40; Ti -1.50 -2.28 -0.40; Ti 2.84 0.35 0.11; Ti -2.85 0.35 0.11; Ti 2.84 -0.99 -2.33; Ti -2.86 -0.99 -2.33"}}, "clean_surface": {"work_function_eV": {"PBEsol": 4.04, "r²SCAN+rVV10": 3.88, "RPBE": 3.73}, "largest_Hirshfeld_moment_of_an_atom_muB": {"PBEsol": 0.6, "r²SCAN+rVV10": 1.8, "RPBE": 1.23}}, "free_atom": {"moment_muB": {"PBEsol": 3.0, "r²SCAN+rVV10": 3.0, "RPBE": 3.0}}, "notes_on_the_results": {"doubts": ["The search met a structure in which the atom has gone beneath the surface, or displaced or reacted with its atoms, and which is 0.32 eV lower in PBEsol. So any barriers are those of a metastable adatom. In PBEsol that structure is the exchange's end.", "For the terrace site and site at the step's foot, the program warned in PBEsol that it couldn't confirm the electronic state as the lowest."]}, "run_times": ["r²SCAN+rVV10 relaxation of a bulk metal in the DFT code (2 atoms): 12 s on 8 vCPUs (AMD EPYC).", "r²SCAN+rVV10 relaxation of a clean slab (108 atoms): 9,922 s on 16 vCPUs (AMD EPYC).", "PBEsol relaxation of a bulk metal in the DFT code (2 atoms): 9 s on 8 vCPUs (AMD EPYC).", "PBEsol relaxation of a clean slab, 2 runs (108 atoms): 1,695 to 2,604 s each on 16 vCPUs (AMD EPYC, Intel Xeon).", "search for sites and paths on the learned potential PET-MAD-S v1.6.0 (109 atoms): 539 s on 8 vCPUs (Intel Xeon).", "single points that steer the search, in the DFT code, with no result as it ran out of memory, 9 runs: 2,384 to 5,692 s each on 16 vCPUs (AMD EPYC, AMD EPYC 9755).", "PBEsol single points that steer the search in the DFT code, 9 runs (109 atoms): 1,563 to 6,220 s each on 32 vCPUs (AMD EPYC, AMD EPYC 9755, Intel Xeon).", "search for sites and paths on the learned potential PET-MAD-S v1.6.0, corrected to the DFT points so far, 6 runs (109 atoms): 335 to 1,412 s each on 8 vCPUs (AMD EPYC, Intel Xeon).", "convergence of a site or saddle in the DFT code, with no result as it ran out of memory, 18 runs: 1,022 to 4,881 s each on 16 vCPUs (AMD EPYC, AMD EPYC 9755, Intel Xeon, Intel Xeon 6975P-C, Intel Xeon Platinum 8488C).", "PBEsol points that settle a minimum, and its search for lower states, in the DFT code, 5 runs (109 atoms): 2,382 to 4,168 s each on 32 vCPUs (AMD EPYC, AMD EPYC 9755, Intel Xeon 6975P-C).", "PBEsol points that settle a saddle, and its search for lower states, in the DFT code, 5 runs (109 atoms): 2,688 to 8,880 s each on 32 vCPUs (AMD EPYC 9755, Intel Xeon 6975P-C).", "PBEsol points that settle a minimum, and its search for lower states, in the DFT code (109 atoms): 5,484 s on 16 vCPUs (AMD EPYC 9755).", "PBEsol single point of a clean slab, with the search for lower states, in the DFT code (108 atoms): 4,026 s on 16 vCPUs (Intel Xeon 6975P-C).", "PBEsol states of a free atom in the DFT code (1 atoms): 16 s on 8 vCPUs (AMD EPYC).", "PBEsol single points for the adatom's vibrations in the DFT code, 4 runs (109 atoms): 2,509 to 5,868 s each on 16 vCPUs (AMD EPYC 9755, Intel Xeon 6975P-C, Intel Xeon Platinum 8488C).", "r²SCAN+rVV10 single point of a clean slab, with the search for lower states, in the DFT code (108 atoms): 2,130 s on 16 vCPUs (AMD EPYC).", "r²SCAN+rVV10 states of a free atom in the DFT code (1 atoms): 49 s on 8 vCPUs (AMD EPYC).", "convergence of a site or saddle in the DFT code, with no result as it ran out of memory: 7,706 s on 32 vCPUs (AMD EPYC 9755).", "r²SCAN+rVV10 points that settle a saddle, and its search for lower states, in the DFT code, 5 runs (109 atoms): 3,714 to 5,561 s each on 32 vCPUs (AMD EPYC, AMD EPYC 9755, Intel Xeon 6975P-C).", "r²SCAN+rVV10 points that settle a minimum, and its search for lower states, in the DFT code, 2 runs (109 atoms): 2,673 to 3,291 s each on 32 vCPUs (AMD EPYC 9755).", "RPBE relaxation of a bulk metal in the DFT code (2 atoms): 9 s on 8 vCPUs (AMD EPYC).", "RPBE relaxation of a clean slab, 2 runs (108 atoms): 930 to 3,519 s each on 16 vCPUs (Intel Xeon).", "RPBE single point of a clean slab, with the search for lower states, in the DFT code (108 atoms): 2,625 s on 16 vCPUs (AMD EPYC 9755).", "RPBE states of a free atom in the DFT code (1 atoms): 17 s on 8 vCPUs (AMD EPYC).", "RPBE points that settle a minimum, and its search for lower states, in the DFT code, 3 runs (109 atoms): 1,926 to 3,246 s each on 32 vCPUs (AMD EPYC 9755).", "RPBE points that settle a saddle, and its search for lower states, in the DFT code, 5 runs (109 atoms): 2,374 to 3,696 s each on 32 vCPUs (AMD EPYC 9755)."]}